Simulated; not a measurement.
{"formula": "V4C3S", "space_group": "P6_3/mmc", "property": "altermagnetism and spin splitting", "method": {"name": "r²SCAN", "program": "dft", "known_error": "Its classing of a given order agreed with a second analysis for all 137 antiferromagnets in our tests, so it is as sure as the calculated order and structure."}, "notes": ["The remaining notes are on the crystal's structure and ground state.", "r²SCAN can give a metal moments that are too large, or that the real one lacks, and can choose the wrong order."], "structure": {"cell": {"a": 2.996, "c": 20.655}, "sites": [["V", "4e", 0, 0, 0.1667], ["V", "4f", "1/3", "2/3", 0.0591], ["C", "2a", 0, 0, 0], ["C", "4f", "1/3", "2/3", 0.6156], ["S", "2c", "1/3", "2/3", 0.25]], "relaxed_in": "r²SCAN", "starting_structure": "a calculated one from the Open Quantum Materials Database"}, "values": {"is_altermagnet": false, "largest_spin_moment_within_a_sphere_μB": 0.54}, "ground_state": {"method": "r²SCAN", "program": "dft", "energy_above_hull_meV_per_atom": 114, "magnetic_order": "antiferromagnetic"}, "notes_on_the_results": {"notes": ["In the calculated order, spins are opposed in 2/3 of the V1–V1 pairs at 3.00 Å and in none at 3.44 Å. An element's sites are numbered as they come in the structure. The real crystal's pattern can be another.", "It isn't an altermagnet, since a translation takes one spin's atoms to the other's, which makes the two spins' bands the same at every k-point. None of the orders that were searched is one."]}}